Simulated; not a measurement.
{"fragment": "Cp", "formula": "C5H5", "abbreviations": {"Cp": "cyclopentadienyl, C5H5"}, "face": "NiAl(110)", "about": "Part of a network of reactions for the thermal atomic layer deposition of NiAl on itself. The slab was cut from the crystal at rev-vdW-DF2's lattice (a = 2.881 Å), and is 6.2 Å thick, with its lowest 50% of atoms held and Al and Ni outermost. In rev-vdW-DF2 it had the lowest surface energy of 8 endings of 5 low-index faces that aren't polar, each in its smallest cell, at chemical potentials midway between those of the film's equilibria with its two neighbouring solids. In rev-vdW-DF2's tests of this slab with Cl, CO and an adatom, a finer k-mesh than the energies' moved an energy of adsorption by up to 0.02 eV (1.2%), a wider cell (where the site was the same) by 0.01 eV (1.1%), and more held layers by 0.04 eV (2.9%), where the percentages are of those energies' mean size.", "method": "Plane-wave PAW DFT. rev-vdW-DF2 made the structures and vibrations, from starts that learned potentials proposed, and r²SCAN+rVV10, optB88-vdW and RPBE are single points on those structures. optB88-vdW is close kin to rev-vdW-DF2, so their agreement shows little, and RPBE has no dispersion, so it binds large fragments too weakly. A star marks what is adsorbed. Each fragment is alone in its cell on a clean face, where a film that grows is crowded and rough. Energies are electronic, with no zero-point energy unless they say so. The slab is Al32Ni32, with its lowest 32 atoms held, in a cell of 0.94 nm² by 22.5 Å, with a dipole correction. Its k-mesh is 2×2 shifted for structures and 3×3 for energies, which are extrapolated from a Gaussian smearing of 0.2 eV. Each energy had a search for lower electronic states. rev-vdW-DF2's also tested for a magnet, and the other methods have spin only where it found one. Free molecules and solids were relaxed in rev-vdW-DF2 too, in cells and meshes of their own, and each method has one cutoff for them and the slab. Atoms count as bonded within 1.22 times the sum of their covalent radii plus 0.1 Å, and hollows of different stacking aren't told apart. Wavenumbers are with the slab held still, so by the reduced mass the stretch of a bond to one of its atoms is too low, by up to about half where that atom is much the lighter.", "search": "The learned potential PET-MAD relaxed 112 starts, which were made by docking it at random sites. It then tried 96 changes to the lowest. Another learned potential relaxed 144 more starts. DFT relaxed 5 of the proposed structures.", "known_errors": ["Against 9 binding energies of H, O and small molecules on Ru, Rh and Ir, derived from measurements, the mean absolute error was 0.33 eV (29% of the mean size) in rev-vdW-DF2, 0.49 (43%) in r²SCAN+rVV10, 0.33 (29%) in optB88-vdW and 0.29 (25%) in RPBE. In rev-vdW-DF2, all of them were too strong. RPBE's error is mostly that of NH₃ and two alkanes, which it binds too weakly or not at all. In rev-vdW-DF2, 7 differences between them of over 0.2 eV (0.61 on average) were 25% off, and 100% had the right sign. So rev-vdW-DF2 missed our pass mark (0.2 eV and 25%, with differences under 50% off and 85% right in sign). Trends between faces are barely tested. No measured case had a halogen, a precursor or a large ligand, or was on Mo or a compound.", "A random 75 early fragments were searched again, about three times as hard and from another seed. In rev-vdW-DF2 that found a state over 0.1 eV lower (3% of a mean formation energy) in 6 of them, by at most 0.8 eV. The larger ones among them had had about 50 to 65 starts on PET-MAD, where later ones have 112."], "first_starts_that_became_something_else_on_PET-MAD": {"cyclo[CCHCHCHCH]* + H*": 1}, "formation_energy_eV": {"reaction": "5 CH4(g) → (Cp)* + 7.5 H2(g)", "rev-vdW-DF2": 5.38, "r²SCAN+rVV10": 5.9, "optB88-vdW": 5.48, "RPBE": 7.09, "range": "1.71 eV, 29% of their mean size (0.52 eV without RPBE)", "signs": "agree"}, "in_rev-vdW-DF2": {"bonded": "C to 1 Ni (×2); C to 1 Al; C to 1 Al and 1 Ni (×2)", "bonds_to_the_slab_Å": {"C1–Ni(s)": [2.16], "C3–Al(s)": [2.15], "C5–Ni(s)": [2.16], "C7–Ni(s)": [2.19], "C7–Al(s)": [2.49], "C9–Ni(s)": [2.19], "C9–Al(s)": [2.49]}, "own_bonds_Å": {"C1–C3": 1.46, "C3–C5": 1.46, "C5–C7": 1.43, "C1–C9": 1.43, "C7–C9": 1.48}, "bader_charge_e": -0.89, "bader_charges_e": {"C1": -0.13, "C3": -0.42, "C5": -0.13, "C7": -0.24, "C9": -0.24}, "work_function_eV": {"clean": 4.89, "with_it": 4.08}, "d_band_centre_of_the_bonded_atoms_when_clean_eV": -1.53, "largest_move_of_a_slab_atom_Å": 0.23, "wavenumbers_cm-1": "113 119 124 194 274 284 553 557 661 747 758 763 771 865 874 926 949 976 1028 1032 1217 1269 1278 1336 1349 3069 3076 3082 3096 3101", "poses_and_their_eV_above_it_on_the_structures_mesh": [["C to 1 Ni (×2); C to 1 Al; C to 1 Al and 1 Ni (×2)", 0.0], ["C to 1 Al (×2); C to 1 Ni", 0.05]], "structure_Å": "C1 0.00 0.00 2.01; H2 -0.33 -0.96 2.41; C3 1.38 0.46 2.08; H4 2.15 -0.09 2.64; C5 1.36 1.91 2.01; H6 2.16 2.54 2.41; C7 0.00 2.35 1.91; H8 -0.35 3.30 2.33; C9 -0.86 1.14 1.91; H10 -1.87 1.15 2.33; Ni(s) -0.78 0.08 0.00; Al(s) 1.90 0.09 0.02; Ni(s) 1.02 2.62 0.00; Al(s) -1.51 2.51 -0.07"}, "run_times": ["a search for a fragment's poses with the learned potential PET-MAD (74 atoms): 403 s on 16 vCPUs (AMD EPYC).", "relaxations with a learned potential, and not DFT (74 atoms): 17 s on one shared H100.", "rev-vdW-DF2 relaxation of a slab, 6 runs (64 to 74 atoms): 23 to 291 s each on 16 vCPUs (AMD EPYC).", "rev-vdW-DF2 single point on a slab, with a search for lower electronic states, 4 runs (64 to 74 atoms): 11 to 232 s each on 16 vCPUs (AMD EPYC).", "r²SCAN+rVV10 single point on a slab, with a search for lower electronic states, 2 runs (64 to 74 atoms): 71 to 110 s each on 16 vCPUs (AMD EPYC).", "optB88-vdW single point on a slab, with a search for lower electronic states, 2 runs (64 to 74 atoms): 18 to 39 s each on 16 vCPUs (AMD EPYC).", "RPBE single point on a slab, with a search for lower electronic states, 2 runs (64 to 74 atoms): 17 to 34 s each on 16 vCPUs (AMD EPYC).", "rev-vdW-DF2 force constants of an adsorbate by finite differences in the DFT code, 2 runs (74 atoms): 420 to 468 s each on 16 vCPUs (AMD EPYC)."]}